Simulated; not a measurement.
{"formula": "Ra2YWO6", "space_group": "R-3m", "property": "effective masses", "method": {"name": "r²SCAN+U without spin–orbit coupling or phonons, as the bare bands' conductivity masses, averaged over each edge's carriers at 300 K", "program": "The DFT code and BoltzTraP2 26.3.1"}, "notes": ["A carrier's mass is the harmonic mean over directions.", "The distance to the next band is the least at one k-point, among the states within 0.1 eV of the edge.", "The masses are averaged over magnetic domains.", "Spin–orbit coupling on its heavy atoms can change the masses markedly.", "The moments are held in their order, which a real crystal may have lost at 300 K. Another order, even of nearly the same energy, can halve or double a heavy mass.", "These masses can depend strongly on the U, and with the same U two codes differed by a quarter in one of our tests. Real carriers in such a crystal may hop as small polarons, which are left out.", "The remaining notes are on the crystal's structure and ground state.", "Nearly all the compounds of Ra from which the hull is built are copies of like elements' compounds, so a missing competing phase is likelier than usual.", "The gap in r²SCAN+U may be too narrow, but a U on Mo or W can also open a gap in a crystal that is really a metal.", "The magnetic orders were compared without spin–orbit coupling, which is strong on W, and can change which is lowest.", "r²SCAN+U can choose the wrong magnetic order, or give one to a crystal that really has none.", "A U can give moments to a compound with one d electron that really has none, as it does the metal SrVO₃, and VO₂, whose ions really pair.", "With a U, an order of the d orbitals can distort a crystal far more than it really does."], "caution": "Some of these results are doubtful; see the notes after them.", "structure": {"cell": {"a": 6.048, "c": 14.553}, "sites": [["Ra", "6c", 0, 0, 0.2514], ["Y", "3a", 0, 0, 0], ["W", "3b", 0, 0, 0.5], ["O", "18h", 0.1574, 0.8426, 0.5768]], "relaxed_in": "r²SCAN+U (U = 3 eV on W)", "starting_structure": "a guess, made by putting other elements into another crystal's structure, with its cell estimated from like compounds, by learned potentials and a fit to DFT's volumes"}, "values": {"electron_mass_mₑ": 1.2, "electron_masses_by_direction_mₑ": {"in the ab plane": 1.2, "along c": 1.0}, "electron_density_of_states_mass_mₑ": 2.0, "effective_density_of_conduction_states_at_300_K_per_cm3": 6.9e+19, "distance_to_the_next_conduction_band_of_its_spin_eV": 0.0, "hole_mass_mₑ": 3.7, "hole_masses_by_direction_mₑ": {"in the ab plane": 4.2, "along c": 3.0}, "hole_density_of_states_mass_mₑ": 6.2, "effective_density_of_valence_states_at_300_K_per_cm3": 3.9e+20, "distance_to_the_next_valence_band_of_its_spin_eV": 2.38}, "ground_state": {"method": "r²SCAN+U", "program": "dft", "energy_above_hull_meV_per_atom": 0, "magnetic_order": "antiferromagnetic"}, "notes_on_the_results": {"notes": ["Two bands of one spin meet at the conduction bottom, to within 5 meV.", "The magnetic cell is twice as large as the crystal's primitive cell. That folds the bands, so the next band can be the same one, brought from another wavevector.", "The remaining notes are on the crystal's structure and ground state.", "The crystal's relaxation began in space group Fm-3m with 10 atoms in the primitive cell, and didn't keep that symmetry.", "The lowest calculated mixture of competing phases rests on the fitted energy of W, with which that metal's compounds are usually off by 0.1 eV for each of its atoms, and seldom by over 0.3. Alloys and other metal-rich compounds of W are left out in r²SCAN+U, and one of them might lower the mixture."], "on_the_method": {"known_error": "We have no test on magnets or on bands as narrow as its holes', whose masses depend strongly on the functional and the U, and whose real carriers often hop as small polarons."}}, "run_times": {"this_property": ["r²SCAN+U single point with band energies, 6 runs (20 atoms, 200 k-points, spin-polarised): from 62 s (bands at 1 k-point) to 2.9 min (bands at 320 k-points) on 16 vCPUs, summing to 13 min.", "BoltzTraP2, band interpolation and Boltzmann transport (20 atoms, 6 bands, 567 irreducible k-points): 5 s on 4 vCPUs (AMD EPYC).", "Together these used 3.5 vCPU-hours."]}}